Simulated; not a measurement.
{"formula": "Cu2InAlSe2S2", "space_group": "P1", "property": "relaxed structure and formation energy", "method": {"name": "r²SCAN", "program": "dft", "known_error": "On compounds other than oxides and halides in our tests, it missed measured formation enthalpies by 0.06 eV per atom and volumes by 1.6% on average. Its competing phases and elements may have used any of our builds. Put on one zero, their energies agreed within 0.13 meV per atom in nine of ten, but about one magnetic run in fifty ended in another state."}, "notes": ["A learned potential took the relaxation's first steps, and DFT finished it. No distortion of lower symmetry was looked for, except any that an order of spins or orbitals brings, so the crystal may be unstable against one.", "The hull is built from a list of measured and predicted phases of these elements, in the same method. Most of those were relaxed by a learned potential and then loosely by DFT, which in a few left the potential's cell as it was.", "In our tests the cohesive energies of 22 transition metals missed by 0.4 eV per atom on average, and a compound carries its elements' errors in proportion.", "A label such as Cu1 counts that element's sites, in the structure's order.", "Our list of phases has no other structure of this formula, so none was compared.", "r²SCAN puts Cu's and Ag's filled d levels too high, so such a compound's gap is typically 0.6 to 1.1 eV too narrow, and can close."], "structure": {"cell": {"a": 5.549, "b": 5.551, "c": 6.771, "alpha": 114.16, "beta": 113.85, "gamma": 89.99}, "sites": [["Cu", "1a", 0, 0, 0], ["Cu", "1a", 0.2832, 0.7797, 0.4997], ["In", "1a", 0.7431, 0.2795, 0.4994], ["Al", "1a", 0.5016, 0.5426, 0.9993], ["Se", "1a", 0.1521, 0.1461, 0.7635], ["Se", "1a", 0.8877, 0.4157, 0.2354], ["S", "1a", 0.3633, 0.8808, 0.2343], ["S", "1a", 0.6178, 0.6704, 0.7644]], "relaxed_in": "r²SCAN", "before_relaxation": {"source": "a calculated one from the Open Quantum Materials Database", "space_group": "P1", "cell": {"a": 5.594, "b": 5.597, "c": 6.811, "alpha": 114.19, "beta": 113.88, "gamma": 90.01}, "sites": [["Cu", "1a", 0, 0, 0], ["Cu", "1a", 0.2778, 0.7754, 0.4997], ["In", "1a", 0.7385, 0.2775, 0.5002], ["Al", "1a", 0.4997, 0.5425, 0.9999], ["Se", "1a", 0.1508, 0.1439, 0.7639], ["Se", "1a", 0.8853, 0.4125, 0.235], ["S", "1a", 0.3583, 0.8775, 0.2346], ["S", "1a", 0.6163, 0.6719, 0.7658]]}}, "values": {"formation_energy_eV_per_atom": -0.723, "energy_above_hull_meV_per_atom": 42, "cohesive_energy_eV_per_atom": 3.82, "band_gap_eV": 0.92, "gap_is_direct": true, "least_direct_gap_eV": 0.92, "density_g_per_cm3": 4.78, "volume_Å3_per_atom": 21.32, "magnetic_order": "none", "dimensions_of_bonding": 3, "is_polar": true, "nearest_neighbours_Å": {"Al–S": 2.28, "Cu–S": 2.28, "Al–Se": 2.4, "In–S": 2.5}, "neighbours": {"Cu1 and Cu2": "2 S at 2.28 to 2.30 Å and 2 Se at 2.44 to 2.47 Å [CuS₂Se₂ tetrahedron, angles 101 to 119°]", "In": "2 S at 2.50 Å and 2 Se at 2.58 and 2.59 Å [InS₂Se₂ tetrahedron]", "Al": "2 S at 2.28 Å and 2 Se at 2.40 and 2.41 Å [AlS₂Se₂ tetrahedron, angles 105 to 112°]", "Se1 and Se2": "1 Al at 2.40 to 2.41 Å, 2 Cu at 2.44 to 2.47 Å and 1 In at 2.58 to 2.59 Å", "S1 and S2": "1 Al at 2.28 Å, 2 Cu at 2.28 to 2.30 Å and 1 In at 2.50 Å"}, "shortest_distances_of_other_pairs_Å": {"Cu–Al": 3.75, "Cu–In": 3.77, "Cu–Cu": 3.81, "In–Al": 3.87}, "lowest_mixture_of_other_formulas": [{"formula": "CuAlS2", "space_group": "I-42d", "share_of_atoms": 0.5, "formation_energy_eV_per_atom": -0.971, "structure_is_from": "the Materials Project"}, {"formula": "CuInSe2", "space_group": "I-42d", "share_of_atoms": 0.5, "formation_energy_eV_per_atom": -0.559, "structure_is_from": "the Materials Project"}], "energy_above_that_mixture_meV_per_atom": 42}, "notes_on_the_results": {"notes": ["Through its 2 Se and 2 S, each Cu shares corners with 4 Cu (Cu–S/Se–Cu 111 to 112°), 4 In and 4 Al. Through its 2 Se and 2 S, In shares corners with 8 Cu and 4 Al. Through its 2 Se and 2 S, Al shares corners with 8 Cu and 4 In.", "The formation energy is relative to fcc Cu, tetragonal In, fcc Al, trigonal Se and orthorhombic S₈.", "No moments survive from a start with parallel spins.", "The band gap is direct, at Γ."]}, "run_times": {"relaxation_and_ground_state": ["The learned potential PET-MAD, first guess at the structure, which DFT may not use (8 atoms): 13 s on 4 vCPUs (AMD EPYC).", "r²SCAN single point, 3 runs (8 atoms): from 30 s (4×4×4 k-mesh, spin-polarised) to 75 s (288 k-points) on 4 vCPUs (Intel Xeon), summing to 2.7 min.", "r²SCAN relaxation (8 atoms, 150 k-points, 5 steps): 30 s on 4 vCPUs (AMD EPYC 9R45).", "r²SCAN single point with band energies (8 atoms, 150 k-points, bands at 409 k-points): 22 s on 16 vCPUs (AMD EPYC).", "r²SCAN single point with band energies (8 atoms, 150 k-points, bands at 7 k-points): 20 s on 4 vCPUs (AMD EPYC).", "Together these used 21 vCPU-minutes."]}}